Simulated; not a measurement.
{"property": "core-level binding energies and their shifts (XPS)", "surface": "bare Cu(100)", "species": "What this step leaves on the surface.", "step": "Dissociative adsorption, on bare Cu(100): CoCp(CO)₂ dissociates at its bond to CO", "equation": "CoCp(CO)₂ → Co(C₅H₅)(CO)* + CO*", "notation": "A star marks what is bound to the surface. Cp is cyclopentadienyl and CO is carbonyl.", "molecules": ["CoCp(CO)₂, dicarbonyl(cyclopentadienyl)cobalt"], "structure_from": "r²SCAN+rVV10 in our DFT code relaxed it, after a search with a learned potential. In that functional the step's energy is -2.01 eV, where a negative one is downhill. That doesn't show that the step occurs, and the product may have lower forms.", "series": ["Core levels after a step on several surfaces: CoCp(CO)₂ dissociates at its bond to CO, changing the surface"], "slab": "The slab was cut from the bulk crystal, with 4 atomic layers. The lowest 2 are held at the bulk's places. Here its cell has 64 Cu, Co, 7 C, 5 H and 2 O in all, on 1.01 nm², which makes 0.99 of the added species per nm².", "definition": "A binding energy is the energy that takes one electron out of that atom's core shell, with the other electrons relaxed and the nuclei held, as in the main line of an X-ray photoelectron spectrum (XPS). It counts from the Fermi level. For a shift from a gas, the clean face's work function is added. A shift is this line less the other, so that a positive one is a higher binding energy. Its initial-state part is the change in the depth of the shell's Kohn–Sham level without a hole, and its final-state part is the rest, which is negative where the hole is better screened. Satellites, multiplets and vibrations are left out.", "method": "Plane-wave PAW DFT in VASP 6.6.1, in r²SCAN, RPBE and PBEsol, all on that one structure, with a cutoff of 450 eV, real-space projectors, Gaussian smearing of 0.15 eV, a shifted 4×4 mesh, and the Coulomb kernel cut off across the vacuum. The PAW files are Cu, Co, C, H and O. Each energy is the difference of two self-consistent total energies, with and without the hole (ΔSCF). The hole is spherical and has no spin, and the rest of the core is frozen. The runs have no spin. The electron goes to the Fermi level. Our own classical correction, for a charge and its mirror image with the calculated dipole, takes out the repulsion of the hole's periodic images. Charges are Bader's, from critic2, and count the hole's own. They're only a rough guide to a shift, since a hole makes its atom's basin swell, and the border between two atoms of one element moves easily. So a species' gain of Bader electrons overstates what the hole draws from the slab, most of all where its atom is bonded to the surface. A bond here is a distance within about 0.4 Å of the sum of two covalent radii.", "scale": "The calculation gives only differences, so each functional is made to match one measured line of each element, which no shift depends on: Co 2p3/2 at 778.06 eV from the Fermi level in CoTe₂ (as given by Shelke et al., 2025); O 1s at 539.9 eV in H2O gas (as given by Ozaki et al., 2016); C 1s at 290.84 eV in CH4 gas (as given by Wang and Chong, 2025); Cu 2p3/2 at 932.7 eV from the Fermi level in copper (as given by the X-Ray Data Booklet).", "known_errors": "Our lab check was on faces of metals, clean and with atoms or small molecules. r²SCAN missed 19 measured shifts of the substrate's own top atoms by 0.07 eV on average, or 20% of their mean size (RPBE by 0.06 eV and PBEsol by 0.06 eV), and by 0.1 at most, and had the right sign in 15 of the 15 of 0.2 eV or more. It missed 34 binding energies by 0.20 eV on average, or 0.05% (RPBE by 0.26 eV and PBEsol by 0.27 eV), and by 0.7 at most. In a change of those from one species or surface to another it missed by 0.29 eV, or 23% of the changes' mean size. That met our own marks. It had no case like this one, with such a species on this sort of substrate, so these values' errors may be larger. A transition metal's own line in a compound is less sure: r²SCAN missed 6 measured shifts of Ti, Cr, Fe and Co between gases by 0.45 eV on average, or 18% (HSE06 by 0.30 eV). The scale of Co is set in a metallic crystal, and carries over to other materials less well. On such scales r²SCAN's binding energies of gases were off from measurements by -0.1 to +0.1 eV for Sn, -1.2 to -0.3 eV for Ti, -1.1 to -0.3 eV for Cr, +0.3 to +0.4 eV for Fe and +0.2 to +0.9 eV for Co (at most 0.3%), and no other element was tested. A distance between such a line and another element's has that error too, and shifts between like compounds should be surer. On the molecules by which we chose the PAW files, r²SCAN's shifts differed on average from those of all-electron PySCF, whose whole core relaxes, by 0.04 eV for Co (5%; 2 molecules; 0.17 eV in the final-state part alone), 0.03 eV for O (2%; 8 molecules; 0.05 eV in the final-state part alone), 0.05 eV for C (1%; 10 molecules; 0.03 eV in the final-state part alone) and 0.09 eV for Cu (16%; 3 molecules; 0.10 eV in the final-state part alone). In tests on Al, Cu or Ru, a line moved by 0.02 eV on average and 0.07 at most with the holes twice as far apart, at the same coverage (6 holes, in PBEsol); by 0.01 eV on average and 0.02 at most with a finer k-mesh (6 holes, in PBEsol); by 0.04 eV on average and 0.14 at most with a cutoff of 600 eV and exact projectors (6 holes, in r²SCAN). At the top of a tall species the holes' distance moved one by 0.11 eV. No thicker slab of a metal was tested. No shift of a surface species from a free molecule was checked against measurements, and such a one also has the error of the face's vacuum level. The lines are for this coverage, and include the field of the species in the other cells. In three PBEsol tests outside metals, a quarter of the coverage moved a line by 0.14 to 0.37 eV, or 14 to 27% of the species' change to the vacuum level. A line also depends on its structure: bonds 0.02 Å shorter moved one molecule's Hf 4f by 0.22 eV.", "not_calculated": "The lines of 1 further sort of atom in or beside the species.", "substrate": {"about": "Its own lines are of a hole in a supercell of 64 atoms of the bulk crystal, at the slab's calculated lattice. The scales' crystals have lattices of their own, so even a pure metal's line can differ a little from the one that sets its scale.", "binding_energy_eV": {"Cu 2p3/2": {"r²SCAN": 932.8, "RPBE": 932.81, "PBEsol": 932.81}}, "clean_face's_work_function_eV": {"r²SCAN": 4.59, "RPBE": 4.37, "PBEsol": 4.68}, "work_function_with_the_species_in_r²SCAN_eV": 4.2}, "lines": [{"line": "Co 2p3/2", "atom": "Co1", "which_is": "Co in C6H5CoO, bonded to 6 C, and to 4 Cu of the surface", "atoms_like_it_with_itself": 1, "bond_lengths_ang": {"C": [1.72, 2.04, 2.07, 2.07, 2.1, 2.11], "surface Cu": [2.48, 2.49, 2.54, 2.57]}, "height_over_the_clean_face's_outermost_heavy_atom_ang": 1.9, "binding_energy_eV": {"r²SCAN": 778.69, "RPBE": 778.72, "PBEsol": 778.74}, "shifts": [{"from": "free CoCp(CO)2's Co bonded to 7 C", "eV": {"r²SCAN": -3.2, "RPBE": -3.23, "PBEsol": -3.0}, "initial-state_part_in_r²SCAN_eV": -0.01, "final-state_part_in_r²SCAN_eV": -3.19}], "in_r²SCAN": {"bader_charge_without_and_with_the_hole_e": [0.39, 0.29], "species'_gain_of_bader_electrons_with_the_hole": 0.96, "correction_for_the_hole's_images_already_included_eV": 0.0}}, {"line": "O 1s", "atom": "O2", "which_is": "O in C6H5CoO, bonded to C, and to Cu of the surface", "atoms_like_it_with_itself": 1, "bond_lengths_ang": {"C": [1.2], "surface Cu": [2.34]}, "height_over_the_clean_face's_outermost_heavy_atom_ang": 2.1, "binding_energy_eV": {"r²SCAN": 531.45, "RPBE": 531.43, "PBEsol": 531.55}, "shifts": [{"from": "free CoCp(CO)2's O bonded to C", "eV": {"r²SCAN": -2.98, "RPBE": -3.06, "PBEsol": -2.85}, "initial-state_part_in_r²SCAN_eV": 0.05, "final-state_part_in_r²SCAN_eV": -3.03}], "in_r²SCAN": {"bader_charge_without_and_with_the_hole_e": [-1.18, -0.77], "species'_gain_of_bader_electrons_with_the_hole": 0.8, "correction_for_the_hole's_images_already_included_eV": -0.01}}, {"line": "C 1s", "atom": "C3", "which_is": "C in CO, bonded to O, and to 4 Cu of the surface", "atoms_like_it_with_itself": 1, "bond_lengths_ang": {"O": [1.18], "surface Cu": [1.97, 2.06, 2.25, 2.45]}, "height_over_the_clean_face's_outermost_heavy_atom_ang": 1.3, "binding_energy_eV": {"r²SCAN": 285.5, "RPBE": 285.43, "PBEsol": 285.68}, "shifts": [{"from": "free CoCp(CO)2's C bonded to O and Co", "eV": {"r²SCAN": -2.74, "RPBE": -2.73, "PBEsol": -2.51}, "initial-state_part_in_r²SCAN_eV": 0.76, "final-state_part_in_r²SCAN_eV": -3.5}], "in_r²SCAN": {"bader_charge_without_and_with_the_hole_e": [0.65, -0.05], "species'_gain_of_bader_electrons_with_the_hole": 1.18, "correction_for_the_hole's_images_already_included_eV": 0.0}}, {"line": "C 1s", "atom": "C4", "which_is": "C in C6H5CoO, bonded to O and Co, and to 2 Cu of the surface", "atoms_like_it_with_itself": 1, "bond_lengths_ang": {"O": [1.2], "Co": [1.72], "surface Cu": [2.04, 2.31]}, "height_over_the_clean_face's_outermost_heavy_atom_ang": 1.7, "binding_energy_eV": {"r²SCAN": 285.59, "RPBE": 285.54, "PBEsol": 285.75}, "shifts": [{"from": "free CoCp(CO)2's C bonded to O and Co", "eV": {"r²SCAN": -2.65, "RPBE": -2.63, "PBEsol": -2.43}, "initial-state_part_in_r²SCAN_eV": 0.48, "final-state_part_in_r²SCAN_eV": -3.13}], "in_r²SCAN": {"bader_charge_without_and_with_the_hole_e": [0.64, -0.06], "species'_gain_of_bader_electrons_with_the_hole": 0.97, "correction_for_the_hole's_images_already_included_eV": 0.0}}, {"line": "O 1s", "atom": "O5", "which_is": "O in CO, bonded to C", "atoms_like_it_with_itself": 1, "bond_lengths_ang": {"C": [1.18]}, "height_over_the_clean_face's_outermost_heavy_atom_ang": 2.5, "binding_energy_eV": {"r²SCAN": 531.14, "RPBE": 531.13, "PBEsol": 531.23}, "shifts": [{"from": "free CoCp(CO)2's O bonded to C", "eV": {"r²SCAN": -3.29, "RPBE": -3.36, "PBEsol": -3.17}, "initial-state_part_in_r²SCAN_eV": 0.25, "final-state_part_in_r²SCAN_eV": -3.54}], "in_r²SCAN": {"bader_charge_without_and_with_the_hole_e": [-1.1, -0.74], "species'_gain_of_bader_electrons_with_the_hole": 1.02, "correction_for_the_hole's_images_already_included_eV": 0.0}}, {"line": "C 1s", "atom": "C6", "which_is": "C in C6H5CoO, bonded to H, 2 C and Co", "atoms_like_it_with_itself": 5, "bond_lengths_ang": {"H": [1.08], "C": [1.42, 1.43], "Co": [2.04]}, "height_over_the_clean_face's_outermost_heavy_atom_ang": 3.9, "binding_energy_eV": {"r²SCAN": 284.64, "RPBE": 284.64, "PBEsol": 284.69}, "shifts": [{"from": "free CoCp(CO)2's C bonded to H, 2 C and Co", "eV": {"r²SCAN": -1.67, "RPBE": -1.79, "PBEsol": -1.65}, "initial-state_part_in_r²SCAN_eV": 0.45, "final-state_part_in_r²SCAN_eV": -2.12}], "in_r²SCAN": {"bader_charge_without_and_with_the_hole_e": [-0.17, -1.24], "species'_gain_of_bader_electrons_with_the_hole": 0.79, "range_of_the_like_atoms'_initial-state_shifts_from_this_one_eV": [-0.1, 0.09], "correction_for_the_hole's_images_already_included_eV": -0.05}}, {"line": "Cu 2p3/2", "atom": "Cu7", "which_is": "surface Cu bonded to 8 Cu, and to 2 C and Co of the species", "atoms_like_it_with_itself": 1, "bond_lengths_ang": {"Cu": "2.50 to 2.61", "species C": [2.31, 2.45], "species Co": [2.49]}, "height_over_the_clean_face's_outermost_heavy_atom_ang": 0.1, "binding_energy_eV": {"r²SCAN": 932.74, "RPBE": 932.73, "PBEsol": 932.73}, "shifts": [{"from": "the substrate's own line", "eV": {"r²SCAN": -0.07, "RPBE": -0.08, "PBEsol": -0.08}, "initial-state_part_in_r²SCAN_eV": -0.11, "final-state_part_in_r²SCAN_eV": 0.04}], "in_r²SCAN": {"bader_charge_without_and_with_the_hole_e": [0.14, 0.63], "correction_for_the_hole's_images_already_included_eV": 0.0}}, {"line": "Cu 2p3/2", "atom": "Cu8", "which_is": "surface Cu bonded to 8 Cu, and to C and Co of the species", "atoms_like_it_with_itself": 1, "bond_lengths_ang": {"Cu": "2.46 to 2.61", "species C": [2.04], "species Co": [2.48]}, "height_over_the_clean_face's_outermost_heavy_atom_ang": 0.0, "binding_energy_eV": {"r²SCAN": 932.91, "RPBE": 932.91, "PBEsol": 932.91}, "shifts": [{"from": "the substrate's own line", "eV": {"r²SCAN": 0.1, "RPBE": 0.1, "PBEsol": 0.1}, "initial-state_part_in_r²SCAN_eV": 0.07, "final-state_part_in_r²SCAN_eV": 0.03}], "in_r²SCAN": {"bader_charge_without_and_with_the_hole_e": [0.1, 0.58], "correction_for_the_hole's_images_already_included_eV": 0.0}}, {"line": "Cu 2p3/2", "atom": "Cu9", "which_is": "surface Cu bonded to 8 Cu, and to C of the species", "atoms_like_it_with_itself": 3, "bond_lengths_ang": {"Cu": "2.49 to 2.55", "species C": [2.06]}, "height_over_the_clean_face's_outermost_heavy_atom_ang": 0.1, "binding_energy_eV": {"r²SCAN": 932.87, "RPBE": 932.87, "PBEsol": 932.87}, "shifts": [{"from": "the substrate's own line", "eV": {"r²SCAN": 0.07, "RPBE": 0.06, "PBEsol": 0.06}, "initial-state_part_in_r²SCAN_eV": 0.04, "final-state_part_in_r²SCAN_eV": 0.03}], "in_r²SCAN": {"bader_charge_without_and_with_the_hole_e": [0.11, 0.56], "range_of_the_like_atoms'_initial-state_shifts_from_this_one_eV": [-0.3, 0.2], "correction_for_the_hole's_images_already_included_eV": 0.0}}, {"line": "Cu 2p3/2", "atom": "Cu10", "which_is": "surface Cu bonded to 8 Cu, and to O of the species", "atoms_like_it_with_itself": 1, "bond_lengths_ang": {"Cu": "2.48 to 2.61", "species O": [2.34]}, "height_over_the_clean_face's_outermost_heavy_atom_ang": 0.1, "binding_energy_eV": {"r²SCAN": 932.43, "RPBE": 932.42, "PBEsol": 932.42}, "shifts": [{"from": "the substrate's own line", "eV": {"r²SCAN": -0.38, "RPBE": -0.39, "PBEsol": -0.39}, "initial-state_part_in_r²SCAN_eV": -0.66, "final-state_part_in_r²SCAN_eV": 0.28}], "in_r²SCAN": {"bader_charge_without_and_with_the_hole_e": [0.13, 0.61], "correction_for_the_hole's_images_already_included_eV": 0.0}}], "agreement_of_the_functionals": {"shifts_whose_sign_they_agree_on": 7, "shifts_whose_sign_they_disagree_on": 0, "other_shifts_within_0.1_eV_of_zero_in_one_or_more": 3, "their_mean_span": "0.13 eV, or 7% of the shifts' mean size"}, "clean_face's_top_atoms'_binding_energies_in_r²SCAN_eV": ["Cu bonded to 8 Cu, 0.0 Å deep: 932.43", "Cu bonded to 12 Cu, 1.7 Å deep: 932.76"], "structure": {"about": "In Å, with z along the outward normal. The atoms with lines are numbered, and the rest of the species and the slab's nearest atoms follow.", "cell_ang": [[10.07, 0.0, 0.0], [0.0, 10.07, 0.0], [0.0, 0.0, 20.0]], "atoms": ["Co1 0.00 0.00 0.00", "O2 2.83 0.40 0.22", "C3 2.61 -2.91 -0.53", "C4 1.69 0.26 -0.14", "O5 2.56 -2.74 0.64", "C6 0.08 -0.19 2.03", "Cu7 1.19 -1.33 -1.74", "Cu8 1.12 1.28 -1.81", "Cu9 1.25 -3.83 -1.78", "Cu10 3.73 1.16 -1.80", "C -1.73 -0.90 0.80", "C -0.56 -1.34 1.48", "C -0.70 0.96 1.69", "C -1.81 0.53 0.93", "H -2.49 -1.54 0.36", "H -0.20 -2.35 1.55", "H 1.00 -0.18 2.58", "H -0.47 1.99 1.95", "H -2.63 1.15 0.57", "Cu 3.75 -3.92 -1.78", "Cu 3.73 -1.45 -1.82", "Cu -1.31 -1.33 -1.76", "Cu -0.08 2.46 -3.60", "Cu 2.44 2.42 -3.57", "Cu 1.20 3.76 -1.87", "Cu 6.21 1.18 -1.89", "Cu -1.36 1.21 -1.77", "Cu 4.94 -0.09 -3.58", "Cu 2.44 -0.09 -3.56", "Cu 4.95 2.43 -3.59", "Cu -0.07 -0.07 -3.57", "Cu 3.71 3.68 -1.87", "Cu -0.04 -2.57 -3.56", "Cu 2.47 -5.10 -3.61", "Cu 2.44 -2.57 -3.64", "Cu -1.29 -3.86 -1.86", "Cu -0.04 -5.08 -3.58", "Cu 6.21 -1.34 -1.90", "Cu -1.32 3.72 -1.86", "Cu 6.26 -3.85 -1.86", "Cu 6.23 3.70 -1.86", "Cu 1.19 1.18 -5.38", "Cu 3.71 1.18 -5.38"]}, "run_times": ["the ground state of a slab in VASP, in PBEsol and then RPBE and then r²SCAN (79 atoms): 1,908 s on 16 vCPUs (AMD EPYC).", "a core hole of a slab in VASP, in PBEsol and then RPBE and then r²SCAN, 10 runs (79 atoms): 1,870 to 2,330 s each on 16 vCPUs (AMD EPYC, Intel Xeon)."]}